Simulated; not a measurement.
{"formula": "KMoSbO5", "space_group": "P2_1/c", "property": "effective masses", "method": {"name": "r²SCAN without spin–orbit coupling or phonons, as the bare bands' conductivity masses, averaged over each edge's carriers at 300 K", "program": "The DFT code and BoltzTraP2 26.3.1"}, "notes": ["A carrier's mass is the harmonic mean over directions.", "The distance to the next band is the least at one k-point, among the states within 0.1 eV of the edge.", "Values are capped at 50 mₑ. A heavier mass is only rough, and the interpolation's noise can make it far too light.", "Coordinates of k are in the reciprocal axes of the conventional cell.", "The remaining notes are on the crystal's structure and ground state.", "In a wide-gap oxide of Ti, V, Nb, Ta, Mo or W, the gap in r²SCAN is typically 0 to 15% below the measured edge of absorption, by our tests."], "caution": "Some of these results are doubtful; see the notes after them.", "values": {"electron_mass_mₑ": 4.2, "electron_masses_by_direction_mₑ": {"along b": 1.9, "along c": 5.6, "normal to the bc plane": "over 50"}, "electron_density_of_states_mass_mₑ": 8.6, "effective_density_of_conduction_states_at_300_K_per_cm3": 6.3e+20, "conduction_bottom_at": "near k = (0.07, 0.39, −0.01)", "distance_to_the_next_conduction_band_eV": 0.0, "hole_mass_mₑ": 9.9, "hole_masses_by_direction_mₑ": {"along b": 7.0, "at 4° from [10−1]": 11, "at 23° from [101]": 14}, "hole_density_of_states_mass_mₑ": 11, "effective_density_of_valence_states_at_300_K_per_cm3": 9.2e+20, "valence_top_at": "near k = (0.34, 0, 0.22)", "distance_to_the_next_valence_band_eV": 0.0}, "structure": {"cell": {"a": 9.209, "b": 11.311, "c": 5.721, "beta": 107.58}, "sites": [["K", "4e", 0.1108, 0.1463, 0.0437], ["Mo", "4e", 0.2128, 0.5885, 0.0679], ["Sb", "4e", 0.4655, 0.1645, 0.7849], ["O", "4e", 0.0592, 0.6507, 0.14], ["O", "4e", 0.1643, 0.5685, 0.7532], ["O", "4e", 0.2622, 0.0537, 0.7179], ["O", "4e", 0.3577, 0.2385, 0.4668], ["O", "4e", 0.3796, 0.6805, 0.1668]], "relaxed_in": "r²SCAN", "starting_structure": "a calculated one from the Materials Project"}, "ground_state": {"method": "r²SCAN", "program": "dft", "energy_above_hull_meV_per_atom": 0, "magnetic_order": "none"}, "notes_on_the_results": {"notes": ["Electrons, whose edge lies at a point near k = (0.07, 0.39, −0.01): 1.89 mₑ along b, 5.64 along c and over 130 normal to the bc plane, with a harmonic mean of 4.20. Their density-of-states mass, with all bands and valleys, is 8.57 mₑ. At the edge's own wavevector, the next band lies 0.05 eV higher. Among the states within 0.1 eV of the edge, that vertical distance falls to zero.", "A check of the slopes at some points suggests that the interpolation makes the holes about 10% too heavy."], "on_the_method": {"known_error": "We have no test on bands as narrow as its electrons' and holes', whose masses depend strongly on the functional, and whose real carriers often hop as small polarons."}}, "run_times": {"this_property": ["r²SCAN single point with band energies, 7 runs (32 atoms, 24 k-points): from 9 s (bands at 2 k-points) to 66 s (bands at 320 k-points) on 16 vCPUs (AMD EPYC), summing to 5.0 min.", "BoltzTraP2, band interpolation and Boltzmann transport (32 atoms, 12 bands, 759 irreducible k-points): 25 s on 4 vCPUs (AMD EPYC).", "Together these used 81 vCPU-minutes."]}}